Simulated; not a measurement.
{"property": "how strain changes a hop's barrier", "host": "wurtzite GaN", "formula": "GaN", "defect": "an interstitial Al", "symbol": "Al_i", "method": "Plane-wave PAW DFT, in a supercell of 156 sites with one k-point away from Γ, Gaussian smearing of 0.01 eV and no symmetry, at 0 K and without vibrations, dispersion or spin–orbit coupling. The starts are the lowest form and the highest saddle of the lowest path for long-range travel that a search with elastic bands had found in r²SCAN, without strain and with an older build. r²SCAN relaxed the atoms to 0.005 eV/Å without strain, and to 0.01 at each strain of the series. The saddle, to twice those forces, came from a minimum-mode search that tested its curvature and order once but not its ends, and was mostly followed by relaxations across that mode and our own Newton steps along it. HSE06 and PBEsol each moved the atoms again, without strain. Each method has its own lattice and elastic constants, and its cutoff's middle is 570 eV in r²SCAN, 510 eV in HSE06 and 510 eV in PBEsol. Each relaxed cell was searched for lower electronic states. A strained one starts from the unstrained structure and magnetic order, so another form may come lower under strain. Dipoles come from the stress less the perfect supercell's, averaged over the defect's own symmetry. Charged formation energies have Kumagai and Oba's correction, with r²SCAN's static permittivity and its slope in the strain. Their dipoles take the band edge's own slope, in place of the program's estimated offset. A barrier is a plain difference of energies.", "known_error": "This kind missed its check against measurements. The main methods missed five measured migration volumes, all small, by 93% of their mean size on average. Only one was in a host with a gap, germanium, where r²SCAN has the right sign but over twice the size. No saddle's anisotropy was checked. A migration volume can depend on the supercell's size, mostly in oxides and Ge. In r²SCAN a larger supercell changed 13 of 77 migration volumes by over 10% and 0.5 Å³, with a median of 19% among those. Ten of them were among the 32 in oxides, and two among the five in Ge.", "definitions": "Strain and stress are positive in tension. The conventional cell's a lies along x and its b in the plane of x and y, and tensors are listed as xx, yy, zz, yz, xz and xy. The elastic dipole is minus the formation energy's slope in the strain, with the atoms' chemical potentials fixed. The relaxation volume is that energy's slope in the pressure, where 1 Å³ is 6.24 meV/GPa. It's the crystal's change of volume at a fixed number of sites. An atom's listed neighbours are only its nearest, and may leave out bonds that are over about a tenth longer. A charged defect's values depend on where its electrons go, and have the Fermi level tied to the valence band's top unless they name the conduction band. Where a strain splits either edge, dipoles and slopes take its mean. The barrier is the saddle's energy over the lowest form's, which needn't lie beside it, and leaves out the defect's formation. The migration dipole is the saddle's less the mean over the lowest form's orientations, and a positive migration volume means that pressure raises the barrier. Under biaxial strain the crystal is a film on the named plane with a free face, and under uniaxial stress a bar along the named direction with free sides, both by linear elasticity. Slopes are for the printed orientation under each equivalent plane or direction. The series takes at each sign the one that lowers the energy most, as if the defect could turn, and does so for the form and the saddle separately, so it gives the easiest copy of this hop, which needn't be enough for long-range travel. The barrier's slopes hold only while a strain splits the lowest form's orientations by less than kT.", "notes": ["In its lowest form the added Al has taken a site of Ga, and the lattice nearby has made room for the Ga that it ousted.", "Another saddle on the path lay within 0.15 eV of this one, and could become the highest under strain.", "Another form lay within 0.15 eV of the lowest, and could fall below it under strain.", "This charge needn't be the stable one at a given Fermi level.", "Without strain, one such path runs only within one plane, or any equivalent one, and the search found none as low that spreads further."], "host_crystal": {"space_group": "P6_3mc", "a_b_c_Å": {"r²SCAN": [3.184, 3.184, 5.184], "HSE06": [3.185, 3.185, 5.178], "PBEsol": [3.183, 3.183, 5.185]}, "volume_per_atom_Å3": {"r²SCAN": 11.38, "HSE06": 11.37, "PBEsol": 11.37}, "bulk_modulus_GPa": {"r²SCAN": 196, "HSE06": 199, "PBEsol": 189}, "elastic_constants_in_r²SCAN_GPa": {"C11": 362, "C12": 133, "C13": 94, "C33": 400, "C44": 98, "C66": 115}, "band_gap_eV": {"r²SCAN": 2.37, "HSE06": 3.22, "PBEsol": 1.89}, "gap_under_pressure_meV_per_GPa": {"r²SCAN": 35.7, "HSE06": 38.6, "PBEsol": 34.9}}, "lowest_form": {"charge": 1, "net_spin_μB": 0, "structure_in_r²SCAN": {"point_group_within_0.1_Å": "1", "in_words": "One Al has 4 N at 1.83 to 1.99 Å and 1 Ga at 2.44 Å, and lies 0.35 Å from a site of Ga, which in the perfect crystal has 4 neighbours at a mean 1.95 Å. One N has 3 Ga at 1.90 to 2.00 Å and 1 Al at 1.90 Å, and lies 0.71 Å from a site of N, which in the perfect crystal has 4 neighbours at a mean 1.95 Å. One Ga lies between the sites, with 1 N at 1.90 Å, 2 N at 2.09 to 2.10 Å, 1 Ga at 2.26 Å, 1 Al at 2.44 Å and 3 Ga at 2.44 to 2.56 Å. The host's other largest moves are Ga by 0.52 Å and Ga by 0.36 Å.", "nearest_atoms_Å": ["Al 1.16 0.08 0.61", "N -0.55 -0.71 0.37", "Ga -0.61 0.63 -0.97", "N 1.09 0.16 2.43", "N 2.56 -0.77 -0.29", "Ga -0.60 -2.63 0.39", "N 0.95 1.84 -0.28", "Ga -2.38 0.06 0.60", "N -2.15 1.90 -0.32", "Ga -0.61 -0.70 -2.80", "Ga -2.23 1.97 -2.42", "Ga 1.03 1.96 -2.41"]}, "Bader_charges_and_volumes_in_r²SCAN": "Al +2.49 e and 3.8 Å³; N -1.87 e and 13.8 Å³; Ga +0.77 e and 11.1 Å³; the perfect host's Ga +1.67 e and 9.2 Å³; the perfect host's N -1.67 e and 13.6 Å³", "elastic_dipole_eV": {"r²SCAN": [18.8, 12.1, 35.0, -1.9, 1.0, 0.0], "HSE06": [18.6, 11.3, 35.1, -2.1, 1.0, 0.1], "PBEsol": [18.5, 12.6, 32.9, -1.5, 0.9, 0.0]}, "relaxation_volume_Å3": {"r²SCAN": 17.9, "HSE06": 17.5, "PBEsol": 18.1}, "relaxation_volume_with_the_Fermi_level_at_the_conduction_band_Å3": {"r²SCAN": 23.7, "HSE06": 23.7, "PBEsol": 23.7}}, "saddle": {"charge": 1, "net_spin_μB": 0, "structure_in_r²SCAN": {"point_group_within_0.1_Å": "1", "in_words": "One Al lies between the sites, with 2 N at 1.83 to 1.91 Å, 1 Ga at 2.22 Å and 3 Ga at 2.39 to 2.60 Å. One N has 1 Al at 1.83 Å and 3 Ga at 1.92 to 1.99 Å, and lies 0.58 Å from a site of N, which in the perfect crystal has 4 neighbours at a mean 1.95 Å. The host's other largest moves are Ga by 0.56 Å, Ga by 0.50 Å and N by 0.45 Å.", "nearest_atoms_Å": ["N 0.59 -0.21 0.67", "Al -0.59 0.21 -0.67", "N -2.32 -0.13 0.07", "Ga 2.31 -1.05 0.81", "Ga -0.91 -1.33 1.14", "Ga 0.81 1.75 0.90", "Ga 0.97 0.19 -2.26", "Ga -2.63 -0.14 -2.04", "N 0.85 2.05 -2.78"]}, "Bader_charges_and_volumes_in_r²SCAN": "Al +2.22 e and 4.7 Å³; N -1.91 e and 13.7 Å³", "elastic_dipole_eV": {"r²SCAN": [18.3, 18.0, 31.4, -5.6, -0.3, 4.8], "HSE06": [17.6, 17.9, 31.3, -5.7, -0.3, 4.9], "PBEsol": [18.6, 17.8, 29.4, -5.1, -0.5, 4.1]}, "relaxation_volume_Å3": {"r²SCAN": 18.4, "HSE06": 18.0, "PBEsol": 18.6}, "relaxation_volume_with_the_Fermi_level_at_the_conduction_band_Å3": {"r²SCAN": 24.2, "HSE06": 24.1, "PBEsol": 24.2}}, "hop": {"largest_moves_between_its_ends": "Al by (0.1, -0.9, -0.5) Å", "barrier_eV": {"r²SCAN": 1.52, "HSE06": 1.43, "PBEsol": 1.36}, "migration_dipole_eV": {"r²SCAN": [2.9, 2.6, -3.6, -5.6, -0.3, 4.8], "HSE06": [2.6, 2.9, -3.8, -5.7, -0.3, 4.9], "PBEsol": [3.1, 2.3, -3.5, -5.1, -0.5, 4.1]}, "migration_volume_Å3": {"r²SCAN": 0.5, "HSE06": 0.5, "PBEsol": 0.5}, "slopes_of_the_barrier": {"meV_per_%_of_biaxial_strain": {"(0 0 1)": {"r²SCAN": -71, "HSE06": -74, "PBEsol": -70}}, "meV_per_%_of_strain_under_uniaxial_stress": {"[1 0 0]": {"r²SCAN": -26, "HSE06": -23, "PBEsol": -29}, "[1 1 0]": {"r²SCAN": -78, "HSE06": -82, "PBEsol": -68}, "[0 1 0]": {"r²SCAN": 32, "HSE06": 30, "PBEsol": 26}}}, "classical_rates_with_an_assumed_prefactor_of_1e13_per_s": {"at_400_°C": {"log10_of_hops_per_s": {"r²SCAN": 1.6, "HSE06": 2.3, "PBEsol": 2.8}, "factor_at_1_GPa_of_pressure": {"r²SCAN": 0.95, "HSE06": 0.95, "PBEsol": 0.95}, "range_of_the_methods_in_decades": 1.2}, "at_1000_°C": {"log10_of_hops_per_s": {"r²SCAN": 7.0, "HSE06": 7.3, "PBEsol": 7.6}, "factor_at_1_GPa_of_pressure": {"r²SCAN": 0.97, "HSE06": 0.97, "PBEsol": 0.97}, "range_of_the_methods_in_decades": 0.6}}}, "agreement_of_the_methods": "Each of the defect's volumes and slopes has 3 methods. Of the 9 that aren't close to zero, they agree on every sign, and their range is a median 5% of the largest size.", "series_in_r²SCAN": {"hydrostatic_pressure": {"volume_change_%": [-1.5, 0.0, 1.5], "pressure_GPa": [3.05, 0.0, -2.84], "lowest_form": {"mean_distance_from_Al_to_its_4_nearest_N_Å": [1.885, 1.894, 1.902]}, "saddle": {"mean_distance_from_Al_to_its_2_nearest_N_Å": [1.865, 1.869, 1.873]}, "barrier_eV": [1.525, 1.518, 1.507]}, "biaxial_strain_on_(0 0 1)": {"strain_%": [-2.0, -1.0, 0.0, 1.0, 2.0], "stress_GPa": [-9.67, -4.67, 0.0, 4.32, 8.31], "volume_change_per_unit_strain": 1.53, "lowest_form": {"mean_distance_from_Al_to_its_4_nearest_N_Å": [1.875, 1.884, 1.894, 1.903, 1.913]}, "saddle": {"mean_distance_from_Al_to_its_2_nearest_N_Å": [1.854, 1.861, 1.869, 1.877, 1.886]}, "barrier_eV": [1.66, 1.589, 1.518, 1.446, 1.372]}, "uniaxial_stress_along_[1 0 0]_unless_another_is_named": {"strain_%": [-1.0, 0.0, 1.0], "stress_GPa": [-3.1, 0.0, 2.98], "volume_change_per_unit_strain": 0.52, "lowest_form": {"direction": ["[0 1 0]", null, "[1 0 0]"], "mean_distance_from_Al_to_its_4_nearest_N_Å": [1.89, 1.894, 1.897]}, "saddle": {"direction": ["[0 1 0]", null, "[1 1 0]"], "mean_distance_from_Al_to_its_2_nearest_N_Å": [1.871, 1.869, 1.87]}, "barrier_eV": [1.507, 1.518, 1.483]}}, "run_times": ["r²SCAN relaxation and search for lower states of the perfect supercell, in the DFT code (156 atoms): 181 s on 8 vCPUs (AMD EPYC).", "r²SCAN relaxation and search for lower states, in the DFT code (157 atoms): 249 s on 8 vCPUs (AMD EPYC).", "r²SCAN relaxations and searches for lower states under strain of the perfect supercell, in the DFT code, 5 runs (156 atoms): 207 to 513 s each on 8 vCPUs (AMD EPYC).", "r²SCAN relaxations and searches for lower states under strain, in the DFT code (157 atoms): 2,331 s on 8 vCPUs (Intel Xeon).", "r²SCAN saddle search and search for lower states, in the DFT code (157 atoms): 1,783 s on 8 vCPUs (Intel Xeon).", "r²SCAN saddle searches and searches for lower states under strain, in the DFT code (157 atoms): 4,815 s on 8 vCPUs (Intel Xeon).", "HSE06 relaxation and search for lower states of the perfect supercell, in the DFT code (156 atoms): 30 s on one H200.", "HSE06 relaxation and search for lower states, in the DFT code (157 atoms): 26 s on one H200.", "HSE06 saddle search and search for lower states, in the DFT code (157 atoms): 32 s on one H200.", "PBEsol relaxation and search for lower states of the perfect supercell, in the DFT code (156 atoms): 77 s on 8 vCPUs (AMD EPYC).", "PBEsol relaxation and search for lower states, in the DFT code (157 atoms): 114 s on 8 vCPUs (AMD EPYC).", "PBEsol saddle search and search for lower states, in the DFT code (157 atoms): 128 s on 8 vCPUs (AMD EPYC)."]}